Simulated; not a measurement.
{"formula": "Ni3Au2Zn4", "space_group": "C2/m", "property": "Bader charges", "method": {"name": "r²SCAN, with Bader's analysis of the density", "program": "our DFT code", "known_error": "In our tests on over 100 crystals, our DFT code's and VASP's mean charges of an element differed by 0.01 e in the median, and by about 0.3 e at most, in perchlorates, where our DFT code's match a calculation with all the electrons."}, "notes": ["Sites are numbered by element in the order of the structure's list, and are given only where an element's atoms differ by 0.05 e or more.", "A Bader charge is not an oxidation state: in a salt it's usually smaller, and in an alloy it also counts how the atoms share the space.", "Our own script averages the atoms' charges, and gives any maximum of the density on a bond between two like atoms of a non-metal or metalloid to those atoms.", "Electrons between the atoms, as in an electride, count as an atom's unless the density has a maximum there.", "The values leave out spin–orbit coupling."], "values": {"mean_charges_e": {"Ni": -0.04, "Au": -0.76, "Zn": 0.41}, "charges_of_unlike_sites_e": {"Zn1": 0.37, "Zn2": 0.45}, "mean_basin_volumes_Å3": {"Ni": 12.1, "Au": 18.8, "Zn": 11.2}}, "structure": {"cell": {"a": 8.096, "b": 3.829, "c": 7.917, "beta": 104.33}, "sites": [["Ni", "2a", 0, 0, 0], ["Ni", "4i", 0.3388, 0, 0.4397], ["Au", "4i", 0.3294, 0, 0.7766], ["Zn", "4i", 0.0142, 0, 0.3495], ["Zn", "4i", 0.3379, 0, 0.1127]], "relaxed_in": "r²SCAN", "starting_structure": "a calculated one from the Alexandria database"}, "ground_state": {"method": "r²SCAN", "program": "our DFT code", "energy_above_hull_meV_per_atom": 66, "magnetic_order": "none"}, "run_times": {"this_property": ["Our DFT code, r²SCAN single point with Bader charges (9 atoms, 768 k-points): 23 s on 16 vCPUs (AMD EPYC)."]}}